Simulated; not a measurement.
{"formula": "C3H3CuN2", "space_group": "P2_1/c", "property": "refractive index and optical absorption", "method": {"name": "r²SCAN+rVV10 by independent particles, moved to HSE06's gap, without excitons, local fields, phonons or spin–orbit coupling", "program": "dft", "known_error": "In our tests on 54 crystals with direct gaps over 1.2 eV, it missed the refractive index measured below the gap by 3% on average, while Abbe numbers were about a quarter too high, and absorption near the edge was often only half the measured."}, "notes": ["Local fields would lower the index and the absorption most for light polarised perpendicular to its layers. In our tests on four layered semiconductors, that index less the one within the layers was 0.2 to 0.6 too high, so a large birefringence may be half the real one, and a small one many times too small or of the wrong sign.", "The onsets share the error of HSE06's gap. In our tests on 80 compounds of Cu or Ag, HSE06 missed the measured gap by 0.35 eV on average, and was usually too narrow.", "Coordinates of k are in the reciprocal axes of the conventional cell.", "The remaining notes are on the crystal's structure and ground state.", "The gap in r²SCAN+rVV10 is typically 20 to 30% too narrow, by our tests."], "values": {"refractive_index_at_long_wavelengths": 1.76, "electronic_permittivity": 3.1, "refractive_index_at_589_nm": 1.81, "refractive_index_at_589_nm_by_polarisation": {"nearly perpendicular to the ab plane": 1.72, "along b": 1.79, "at 4° from a": 1.92}, "birefringence_at_long_wavelengths": 0.196, "birefringence_at_589_nm": 0.201, "abbe_number": 20, "onset_of_direct_absorption_at_1_per_μm_eV": 4.1, "onset_above_band_gap_eV": 0.21, "onset_of_direct_absorption_at_10_per_μm_eV": 4.22, "direct_absorption_at_589_nm_per_μm": 0, "efficiency_of_an_ideal_solar_cell_0.5_μm_thick_by_direct_absorption_percent": 0.0}, "structure": {"cell": {"a": 8.327, "b": 7.955, "c": 7.504, "beta": 117.07}, "sites": [["Cu", "4e", 0.1137, 0.0614, 0.1542], ["C", "4e", 0.0126, 0.1417, 0.8457], ["C", "4e", 0.2914, 0.5557, 0.1773], ["C", "4e", 0.4799, 0.5506, 0.2277], ["N", "4e", 0.0604, 0.2461, 0.2808], ["N", "4e", 0.3686, 0.0475, 0.2309], ["H", "4e", 0.2277, 0.6655, 0.0845], ["H", "4e", 0.2239, 0.0577, 0.595], ["H", "4e", 0.2742, 0.5627, 0.313]], "relaxed_in": "r²SCAN+rVV10", "starting_structure": "a measured one from the Crystallography Open Database"}, "ground_state": {"method": "r²SCAN+rVV10", "program": "dft", "energy_above_hull_meV_per_atom": 269, "magnetic_order": "none"}, "notes_on_the_results": {"notes": ["Every transition is moved up by 1.30 eV, which makes the least direct gap 4.10 eV, as in HSE06. The band gap in HSE06 is 3.89 eV, and without phonons nothing is absorbed between the two.", "The transition across r²SCAN+rVV10's least direct gap, at a point near k = (0.44, 0.17, −0.04), is weak: its Kane energy 2|p|²/m is 0.26 eV, as a mean over polarisations. The first transition at that point whose mean Kane energy is 1 eV or more lies 2.95 eV higher.", "Some polarisation reaches 1 per μm at 4.10 eV, and at 4.41 eV all of them do, a spread of 0.31 eV. The first polarisation lies perpendicular to the ab plane and the last at 8° from a, 81° apart.", "Up to 11 eV, the mean ε₂, smoothed, has peaks of 3.3 at 6.7 eV and 4.1 at 9.8 eV.", "The remaining notes are on the crystal's structure and ground state.", "Its volume ends 8% smaller than in the measured structure from which it began. The calculation leaves out thermal and zero-point expansion."]}, "run_times": {"this_property": ["HSE06 single point with band energies (36 atoms, 3×3×3 k-mesh, bands at 10 k-points): 2.2 min on 16 vCPUs (Intel Xeon).", "r²SCAN+rVV10 single point with independent-particle optics, 2 runs (36 atoms, 40 k-points): 22 s (1 k-point for the optics, 54 empty bands) and 4.4 min (99 empty bands) on 16 vCPUs (AMD EPYC).", "Together these used 1.8 vCPU-hours."]}}